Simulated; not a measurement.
{"formula": "Ca2YMg3", "space_group": "P4/mmm", "property": "a calculation that gave no result", "of": {"calculation": "magnetocrystalline anisotropy", "settings": {"functional": "r2SCAN", "self-consistent": false}}, "method": {"name": "magnetocrystalline anisotropy, for the crystal as relaxed in r²SCAN", "program": "dft"}, "caution": "The crystal's structure or ground state is in some doubt; see the notes after the results.", "structure": {"cell": {"a": 3.886, "c": 11.934}, "sites": [["Ca", "2g", 0, 0, 0.3272], ["Y", "1a", 0, 0, 0], ["Mg", "1d", 0.5, 0.5, 0.5], ["Mg", "2h", 0.5, 0.5, 0.1556]], "relaxed_in": "r²SCAN", "starting_structure": "a calculated one from the Alexandria database"}, "ground_state": {"method": "r²SCAN", "program": "dft", "energy_above_hull_meV_per_atom": 15, "magnetic_order": "ferromagnetic", "kind_of_order_is_decided_in_this_method": false}, "notes_on_the_results": {"notes": ["The anisotropy is not settled, since the spins' response to spin–orbit coupling could not be solved.", "The remaining notes are on the crystal's structure and ground state.", "The magnetic order is undecided, since the lowest states are too close to rank with confidence. DFT often gives a metal weak moments that the real one lacks, so this one's may not be real."]}, "run_times": {"this_calculation": ["r²SCAN single point with force-theorem magnetic anisotropy, stopped by an error (6 atoms, 200 k-points, spin-polarised): 19 s on 16 vCPUs (AMD EPYC)."]}}